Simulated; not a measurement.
{"formula": "PbO2", "space_group": "Pa-3", "property": "dilute substitutional solute", "of": {"solute": "Cr"}, "method": {"name": "r²SCAN supercell, relaxed in a fixed cell and corrected for its strain", "program": "dft", "known_error": "In pure non-magnetic metals, plain r²SCAN missed 22 measured heats of solution by 0.13 eV on average and up to 0.5, 32 changes of volume by 0.6 Å³ and up to 3.8, with transition metals' the worst, and 18 bindings with a vacancy by 0.07 eV and up to 0.2, and all three heats at saturation were 0.3 to 0.7 eV too high; no compound was checked."}, "notes": ["One atom of Cr took the place of one of Pb or O in a supercell of 48 atoms that repeats every 9.3 Å, and the atoms were relaxed in the fixed cell. Each of two unlike sites was calculated.", "The values leave out spin–orbit coupling."], "caution": "Some of these results are doubtful; see the notes after them.", "values": {"heat_of_solution_from_its_element_eV": null, "heat_of_solution_at_saturation_eV": null, "change_of_volume_Å3_per_solute_atom": null}, "structure": {"cell": {"a": 5.367}, "sites": [["Pb", "4a", 0, 0, 0], ["O", "8c", 0.3369, 0.3369, 0.3369]], "relaxed_in": "r²SCAN", "starting_structure": "a calculated one from the Materials Cloud three-dimensional crystals database, as copied in the data set Massive Atomic Diversity"}, "ground_state": {"method": "r²SCAN", "program": "dft", "energy_above_hull_meV_per_atom": 35, "magnetic_order": "none"}, "notes_on_the_results": {"notes": ["With the Cr on Pb, a check fails. It seems to shift the Fermi level of so small a supercell, which can make its energy far too high. So the numbers below are only as calculated, and none counts as a value.", "Its heat of solution on Pb is −5.16 eV, counted from antiferromagnetic bcc Cr (space group Im-3m), so dissolving it gives off heat. By these energies the host can't form from its gas at 1000 K and 1 bar, so that is in the growth that needs the least of it, with a chemical potential, counted from the element at 0 K, of −2.60 eV for Pb, in equilibrium with solid Pb₂O₃ from the Materials Project. The heat would be −0.97 eV on O. At saturation the heat on Pb is 2.53 eV, with chemical potentials, counted from the elements at 0 K, of −7.70 eV for Cr and −2.60 eV for Pb, in equilibrium with solid Pb₂O₃ from the Materials Project and solid Pb₂CrO₅ from the Materials Project. The higher the heat at saturation, the less dissolves. r²SCAN puts the magnetic metal Cr too low in energy beside many of its compounds, so a heat that is counted from it may be some tenths of an eV too high, above all where the solute loses its moment.", "With the Cr on Pb, relaxing moves the nearest atoms: 6 O by 0.01 to 0.68 Å inwards. The Cr ends 0.22 Å off the site, and as nearest neighbours has 6 O at 1.62 to 2.37 Å. By the cell's stress and the host's bulk modulus, each atom of Cr would shrink the crystal by 6.9 Å³, or 53% of a mean atom's volume. For the fixed cell's strain, 0.03 eV has been taken off its energy there. One Pb lies 5.4 Å away, about as far as the supercell reaches, yet its bond to one O, which is 4.9 Å from the defect, goes from 2.19 to 2.30 Å. So the distortion may be that of the defect and its copies together, and a lone one's may differ. The Cr has a moment of 0.82 μB. A real solute's may fluctuate or be screened, which this calculation can't show, and its size and heat depend on it. The cell has a net moment of 1.00 μB, along the solute's. The host's largest moments, up to 0.15 μB, are on 1 O at 2.2 Å from the solute's site.", "With the Cr on O, a check fails. It seems to shift the Fermi level of so small a supercell, which can make its energy far too high. That bears only on a much dearer site's figure.", "No site between the atoms was calculated. Each cell was relaxed again after the Cr had been pushed 0.3 Å off its place, so that no symmetry could hold it. That lowered the cell's energy by 0.31 eV for the lone Cr on Pb and 1.68 eV for the lone Cr on O, and the results above are for those forms. A lower form may still have been missed. Zero-point motion and the entropy of vibrations are left out.", "Only the neutral solute was calculated. The host's bands only touch or overlap slightly, so the real crystal may have a gap, and a charged solute may then cost less.", "The remaining notes are on the crystal's structure and ground state.", "The crystal lies 35 meV per atom above another structure of this formula, a measured one (COD 9014175) in space group P4_2/mnm.", "The ground state's bands, in r²SCAN, touch or overlap only slightly, and that functional can close a real gap."]}, "run_times": {"this_property": ["Choice of a supercell: 2 s on 16 vCPUs (AMD EPYC).", "r²SCAN single point (12 atoms, 1,024 k-points): 13 s on 4 vCPUs (AMD EPYC).", "r²SCAN single point, 2 runs (12 atoms, 1,024 k-points): 18 s each on 4 vCPUs (AMD EPYC).", "r²SCAN single point, 8 runs (48 atoms, spin-polarised): from 15 s (3×3×3 k-mesh) to 6.4 min (256 k-points) on 16 vCPUs (AMD EPYC), summing to 17 min.", "r²SCAN relaxation in a fixed cell, 11 runs (48 atoms, 3×3×3 k-mesh): from 15 s (7 steps) to 3.0 min (spin-polarised, 16 steps) on 16 vCPUs (AMD EPYC), summing to 11 min.", "Together these used 7.5 vCPU-hours.", "Its runs, timed or not, include those on the perfect crystal, but not any shared ones behind its elements' energies and its competing phases."]}}